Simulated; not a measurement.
{"formula": "MgPd6In5", "space_group": "Cmmm", "property": "Bader charges", "method": {"name": "r²SCAN, with Bader's analysis of the density", "program": "our DFT code", "known_error": "In our tests on over 100 crystals, our DFT code's and VASP's mean charges of an element differed by 0.01 e in the median, and by about 0.3 e at most, in perchlorates, where our DFT code's match a calculation with all the electrons."}, "notes": ["Sites are numbered by element in the order of the structure's list, and are given only where an element's atoms differ by 0.05 e or more.", "A Bader charge is not an oxidation state: in a salt it's usually smaller, and in an alloy it also counts how the atoms share the space.", "Our own script averages the atoms' charges, and gives any maximum of the density on a bond between two like atoms of a non-metal or metalloid to those atoms.", "Electrons between the atoms, as in an electride, count as an atom's unless the density has a maximum there."], "structure": {"cell": {"a": 4.598, "b": 13.793, "c": 6.499}, "sites": [["Mg", "2a", 0, 0, 0], ["Pd", "4l", 0, 0.5, 0.2521], ["Pd", "8n", 0, 0.1671, 0.2483], ["In", "2d", 0, 0, 0.5], ["In", "4i", 0, 0.337, 0], ["In", "4j", 0, 0.3336, 0.5]], "relaxed_in": "r²SCAN", "starting_structure": "a calculated one from the Alexandria database"}, "values": {"mean_charges_e": {"Mg": 1.61, "Pd": -0.75, "In": 0.58}, "charges_of_unlike_sites_e": {"Pd1": -0.82, "Pd2": -0.72, "In1": 0.55, "In2": 0.54, "In3": 0.63}, "mean_basin_volumes_Å3": {"Mg": 5.7, "Pd": 19.6, "In": 16.5}}, "ground_state": {"method": "r²SCAN", "program": "our DFT code", "energy_above_hull_meV_per_atom": 1, "magnetic_order": "none"}, "notes_on_the_results": {"notes": ["The remaining notes are on the crystal's structure and ground state.", "The crystal's relaxation began in space group P2/m with 12 atoms in the primitive cell, and ended within 0.03 Å of the higher symmetry of space group Cmmm."]}, "run_times": {"this_property": ["Our DFT code, r²SCAN single point with Bader charges (12 atoms, 440 k-points): 20 s on 16 vCPUs (AMD EPYC)."]}}